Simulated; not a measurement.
{"material": "amorphous SiO₂/largely crystalline HfO₂ with an oxide layer of Mg, at 3.6×10¹⁴ cations/cm²", "family": "thinner and thicker dipole layers between amorphous silica and largely crystalline hafnia", "design": {"dopant": "Mg", "codopant": null, "share": 50, "cations": 4}, "added_cations_1e14_per_cm2": {"Mg": 3.63}, "method": "Learned potentials made this structure. NEP89 quenched the two films, and PET-MAD relaxed them, and then, with every mass set to 25 u, melted the middle of the stack at 5000 K, held it at 3200 K for 4.5 ps, cooled it to 1400 K in 9 ps and then to 100 K, and relaxed it. r²SCAN at 500 eV (PAW, Γ point, dipole correction) then relaxed it for up to 12 steps, towards 0.12 eV/Å. Atoms tagged 0 stayed where the potentials put them, and those tagged 2 moved as one body. The undoped stacks' and crystalline oxides' values were calculated beforehand in the DFT code, with the same PAW files. A threshold shift is the vacuum step of a blank, which is the same stack with a layer of HfO₂, less this stack's. The blank's layer has as many cations as this one. What HSE06 adds to the blank is taken from a blank with eight. No cell was tested for whether bonds still join the silica to the hafnia.", "check_against_measurements": "At this dose the method failed its check. With La, Al and Y, mean shifts from the blank were 0.165 V off, where predicting no shift gives 0.166, though the three came out in the measured order. From the stack with no layer, which wasn't the check's zero, they were 0.05 V off. The measured values were interpolated or scaled from other doses, and the other elements and quantities are unchecked at this one. Measured with Mg alone, in other stacks: −0.2 V (Ritzenthaler et al., ICICDT 2015) and −0.5 V (Sato et al., VLSI Symposium 2008), both at unknown doses.", "limits": "There is no silicon channel, gate metal or fixed charge, and the layer was put at the interface by hand. The potentials have no explicit long-range electrostatics. PET-MAD's energies favour large dipoles more than r²SCAN's do, so it probably exaggerates differences between layers. The slab's free faces can set its gap. The melt's height is fixed by an assumed volume for each oxide, which the added thickness mostly repeats.", "note": "This is one small glass. Its step scatters from glass to glass by 0.6 to 1.2 V, depending on the layer, so only the mean of many is a prediction. A state's shares are as the DFT code divides it among the atoms, and another division would give other shares.", "zero_of_the_shifts": "The blank only adds HfO₂ to HfO₂, which should shift nothing, yet its vacuum step lies 0.21 ± 0.05 V from that of the stack with no layer, for an unknown cause. So the zero of these shifts is unsure by about that much, and those from the blank were mostly more negative than the measured ones.", "threshold_shift_of_all_cells_V": {"mean": -0.235, "standard_error": 0.078, "cells": 127, "mean_from_the_stack_with_no_layer": -0.021}, "r2SCAN": {"vacuum_step_hafnia_less_silica_eV": -1.601, "slab_gap_eV": 3.586, "highest_filled_state_shares": {"O": 0.94, "Si": 0.04, "Hf": 0.0, "Mg": 0.02}, "lowest_empty_state_shares": {"O": 0.4, "Si": 0.0, "Hf": 0.6, "Mg": 0.0}, "threshold_shift_V": 0.179, "largest_force_left_eV_per_angstrom": 0.096, "dopants": {"Mg": {"effective_coordination_number": 3.86, "oxygen_bond_angstrom": 1.982, "share_of_its_oxygens_on_Si": 0.79, "share_of_its_oxygens_on_Hf": 0.5}}, "Si_O_Si_bridges": 40, "oxygens_on_one_Si": 16, "O_O_bonds": 0}, "HSE06_on_that_structure": {"vacuum_step_hafnia_less_silica_eV": -1.72, "slab_gap_eV": 4.667}, "structure_from_the_learned_potentials": {"cell_angstrom": [10.5, 10.5, 27.0], "elements": "O Si Si Si O O O Si O O O O O O O Si O O Si Si O O Si O O Si O O Si O Si O Si O Si O O O Si O O O O O Si Si O O O Si O O O O Si O O Si O O O O O Si O Si O Si Si Si O O O O Hf O O O Hf Hf O Hf O Hf Hf O O Hf O O O O Hf O O O O Hf Hf O O O Hf O O Hf O O O O Hf O Hf Hf O O Hf Hf Hf O O O O O O O O O Hf O O Hf Hf Hf Hf O O O O Hf O O O O O O O Mg Mg O Mg Mg", "tags": "00010101100101010011101101110001011110000001000010010101011110101100010112121211111222221212111212222222112122211212121121221211112122121122211111111111", "positions_angstrom": [[7.743, 0.365, 5.59], [9.655, 6.299, 8.208], [7.18, 1.645, 6.465], [9.73, 8.264, 10.699], [1.966, 5.513, 5.792], [2.524, 3.75, 9.69], [10.245, 7.582, 7.423], [2.879, 9.405, 10.274], [10.366, 1.674, 11.005], [6.762, 8.245, 5.395], [7.498, 1.3, 8.043], [10.144, 9.676, 10.017], [8.402, 5.485, 7.558], [5.949, 9.985, 12.666], [0.429, 5.288, 8.13], [9.292, 0.459, 14.989], [3.124, 0.401, 6.816], [3.268, 7.054, 7.554], [1.858, 7.029, 11.932], [2.992, 4.17, 11.165], [7.009, 4.939, 10.559], [9.973, 4.476, 5.838], [5.611, 5.699, 10.844], [5.932, 6.456, 12.246], [5.882, 6.712, 7.383], [9.448, 4.456, 14.011], [6.988, 10.149, 10.183], [8.028, 2.431, 12.006], [1.796, 0.036, 7.686], [5.55, 1.588, 6.265], [4.544, 6.226, 8.141], [2.722, 7.949, 10.941], [3.195, 3.532, 8.232], [9.311, 6.926, 9.677], [3.919, 3.142, 13.672], [0.205, 10.275, 15.598], [7.986, 3.9, 14.568], [1.057, 1.199, 8.58], [6.973, 10.341, 8.592], [4.412, 6.795, 5.256], [4.245, 4.676, 7.758], [9.366, 8.758, 5.404], [4.045, 2.17, 8.341], [4.592, 4.456, 11.019], [7.913, 9.271, 5.984], [8.308, 4.665, 6.161], [7.144, 5.593, 5.357], [2.264, 9.379, 8.732], [2.985, 3.05, 12.318], [2.872, 6.86, 5.976], [5.365, 10.351, 8.234], [4.898, 6.573, 9.679], [7.734, 9.245, 7.633], [4.408, 9.721, 10.533], [6.051, 6.814, 5.771], [3.465, 0.864, 17.173], [7.751, 3.126, 6.135], [9.517, 2.133, 12.331], [1.918, 0.06, 10.926], [2.113, 7.202, 13.503], [0.341, 7.495, 11.589], [1.903, 3.441, 7.22], [8.423, 8.185, 11.614], [0.908, 4.65, 6.698], [2.137, 5.48, 11.559], [5.664, 0.058, 11.154], [0.64, 10.018, 6.715], [0.274, 8.526, 6.224], [4.538, 0.976, 7.383], [0.604, 0.574, 10.108], [1.712, 7.989, 5.586], [10.232, 3.485, 12.99], [8.68, 5.663, 13.175], [2.112, 5.861, 19.923], [7.372, 3.496, 16.418], [10.086, 2.366, 19.716], [8.178, 9.794, 14.77], [2.113, 9.362, 19.926], [4.724, 2.382, 17.647], [5.051, 5.784, 17.47], [5.945, 2.218, 16.154], [10.105, 5.86, 17.419], [9.726, 1.005, 13.527], [3.579, 9.36, 21.323], [6.243, 0.617, 20.221], [7.359, 2.368, 19.924], [4.831, 5.866, 19.739], [6.243, 7.615, 20.222], [0.918, 4.144, 17.989], [4.874, 0.614, 21.696], [5.435, 3.759, 13.425], [7.689, 4.117, 21.74], [7.35, 8.4, 16.265], [6.109, 4.019, 18.123], [0.507, 7.557, 18.175], [7.356, 9.367, 19.926], [8.952, 1.709, 16.081], [3.579, 2.36, 21.323], [8.836, 2.365, 21.304], [10.128, 7.616, 21.671], [7.688, 0.618, 21.739], [10.084, 5.864, 19.716], [3.578, 5.86, 21.321], [4.831, 9.366, 19.74], [8.91, 3.975, 17.623], [10.32, 2.464, 17.504], [2.431, 7.61, 21.74], [5.936, 7.701, 17.944], [2.431, 4.11, 21.739], [4.874, 7.612, 21.696], [0.999, 0.61, 20.204], [3.081, 9.63, 14.492], [2.559, 7.77, 15.332], [0.999, 4.11, 20.201], [0.689, 0.704, 18.116], [2.43, 0.61, 21.744], [2.221, 0.528, 15.623], [8.836, 5.864, 21.304], [1.974, 4.372, 16.046], [3.647, 4.19, 17.288], [10.129, 4.112, 21.672], [8.634, 9.506, 17.313], [10.126, 0.615, 21.672], [4.874, 4.114, 21.698], [1.396, 6.318, 16.256], [4.832, 2.367, 19.74], [5.77, 0.58, 18.2], [3.748, 1.677, 14.43], [0.024, 9.381, 17.587], [2.272, 9.197, 16.852], [2.114, 2.359, 19.926], [6.664, 5.532, 13.939], [0.998, 7.611, 20.202], [8.835, 9.365, 21.304], [4.556, 9.603, 17.614], [7.358, 5.866, 19.924], [10.345, 4.698, 15.342], [6.25, 5.216, 15.942], [7.689, 7.615, 21.738], [6.243, 4.116, 20.222], [10.084, 9.365, 19.716], [1.306, 2.406, 16.042], [8.612, 6.841, 16.719], [5.556, 9.521, 15.95], [6.945, 7.44, 14.507], [4.073, 6.905, 16.163], [5.336, 1.589, 11.139], [7.423, 8.828, 13.131], [4.879, 10.473, 14.214], [3.152, 4.289, 14.541], [6.345, 3.105, 11.518], [8.309, 6.169, 11.325]]}, "structure_after_r2SCAN": {"cell_angstrom": [10.5, 10.5, 27.0], "elements": "O Si Si Si O O O Si O O O O O O O Si O O Si Si O O Si O O Si O O Si O Si O Si O Si O O O Si O O O O O Si Si O O O Si O O O O Si O O Si O O O O O Si O Si O Si Si Si O O O O Hf O O O Hf Hf O Hf O Hf Hf O O Hf O O O O Hf O O O O Hf Hf O O O Hf O O Hf O O O O Hf O Hf Hf O O Hf Hf Hf O O O O O O O O O Hf O O Hf Hf Hf Hf O O O O Hf O O O O O O O Mg Mg O Mg Mg", "tags": "00010101100101010011101101110001011110000001000010010101011110101100010112121211111222221212111212222222112122211212121121221211112122121122211111111111", "positions_angstrom": [[7.743, 0.365, 5.59], [9.655, 6.299, 8.208], [7.18, 1.645, 6.465], [9.702, 8.292, 10.676], [1.966, 5.513, 5.792], [2.492, 3.752, 9.67], [10.245, 7.582, 7.423], [2.865, 9.414, 10.27], [10.364, 1.708, 10.97], [6.762, 8.245, 5.395], [7.498, 1.3, 8.043], [10.115, 9.7, 9.989], [8.402, 5.485, 7.558], [5.927, 10.047, 12.642], [0.429, 5.288, 8.13], [9.239, 0.513, 14.922], [3.124, 0.401, 6.816], [3.268, 7.054, 7.554], [1.821, 7.048, 11.892], [2.934, 4.197, 11.139], [6.94, 4.994, 10.551], [9.973, 4.476, 5.838], [5.546, 5.752, 10.842], [5.832, 6.515, 12.243], [5.882, 6.712, 7.383], [9.404, 4.504, 13.944], [6.971, 10.172, 10.184], [8.005, 2.517, 11.895], [1.796, 0.036, 7.686], [5.55, 1.588, 6.265], [4.544, 6.226, 8.141], [2.709, 7.948, 10.914], [3.195, 3.532, 8.232], [9.311, 6.937, 9.666], [3.892, 3.192, 13.627], [0.153, 10.328, 15.511], [7.947, 3.943, 14.494], [1.057, 1.199, 8.58], [6.973, 10.341, 8.592], [4.412, 6.795, 5.256], [4.245, 4.676, 7.758], [9.366, 8.758, 5.404], [4.045, 2.17, 8.341], [4.527, 4.51, 11.002], [7.913, 9.271, 5.984], [8.308, 4.665, 6.161], [7.144, 5.593, 5.357], [2.264, 9.379, 8.732], [2.942, 3.074, 12.288], [2.872, 6.86, 5.976], [5.365, 10.351, 8.234], [4.863, 6.619, 9.668], [7.734, 9.245, 7.633], [4.389, 9.741, 10.533], [6.051, 6.814, 5.771], [3.426, 0.915, 17.095], [7.751, 3.126, 6.135], [9.48, 2.189, 12.258], [1.887, 0.052, 10.929], [2.106, 7.216, 13.455], [0.31, 7.55, 11.59], [1.903, 3.441, 7.22], [8.379, 8.205, 11.567], [0.908, 4.65, 6.698], [2.046, 5.491, 11.515], [5.636, 0.101, 11.129], [0.64, 10.018, 6.715], [0.274, 8.526, 6.224], [4.538, 0.976, 7.383], [0.589, 0.584, 10.094], [1.712, 7.989, 5.586], [10.193, 3.534, 12.927], [8.653, 5.726, 13.125], [2.057, 5.914, 19.843], [7.336, 3.544, 16.345], [10.03, 2.418, 19.637], [8.129, 9.847, 14.709], [2.058, 9.414, 19.846], [4.683, 2.43, 17.562], [5.011, 5.825, 17.395], [5.907, 2.268, 16.08], [10.059, 5.914, 17.334], [9.646, 1.066, 13.458], [3.524, 9.413, 21.244], [6.188, 0.67, 20.142], [7.304, 2.421, 19.844], [4.776, 5.919, 19.66], [6.188, 7.668, 20.142], [0.873, 4.203, 17.912], [4.819, 0.667, 21.616], [5.406, 3.801, 13.382], [7.634, 4.17, 21.66], [7.302, 8.452, 16.207], [6.074, 4.061, 18.047], [0.457, 7.608, 18.095], [7.301, 9.42, 19.847], [8.906, 1.753, 16.012], [3.524, 2.412, 21.244], [8.781, 2.418, 21.224], [10.073, 7.668, 21.591], [7.632, 0.671, 21.659], [10.029, 5.917, 19.637], [3.523, 5.913, 21.242], [4.776, 9.418, 19.66], [8.868, 4.016, 17.552], [10.281, 2.519, 17.419], [2.376, 7.662, 21.66], [5.899, 7.752, 17.877], [2.376, 4.163, 21.66], [4.819, 7.664, 21.617], [0.944, 0.663, 20.125], [3.039, 9.694, 14.432], [2.518, 7.828, 15.272], [0.944, 4.163, 20.122], [0.644, 0.761, 18.036], [2.375, 0.663, 21.665], [2.17, 0.596, 15.549], [8.781, 5.917, 21.224], [1.94, 4.438, 15.976], [3.606, 4.241, 17.219], [10.074, 4.165, 21.592], [8.597, 9.557, 17.228], [10.071, 0.668, 21.592], [4.819, 4.167, 21.618], [1.343, 6.378, 16.163], [4.777, 2.42, 19.661], [5.72, 0.633, 18.121], [3.707, 1.743, 14.399], [-0.021, 9.436, 17.511], [2.206, 9.259, 16.774], [2.058, 2.412, 19.846], [6.633, 5.593, 13.887], [0.943, 7.664, 20.122], [8.78, 9.418, 21.224], [4.505, 9.659, 17.546], [7.303, 5.918, 19.845], [10.293, 4.745, 15.28], [6.202, 5.257, 15.868], [7.634, 7.668, 21.659], [6.188, 4.169, 20.143], [10.029, 9.418, 19.637], [1.262, 2.474, 15.961], [8.545, 6.877, 16.665], [5.503, 9.559, 15.89], [6.926, 7.492, 14.45], [4.019, 6.967, 16.126], [5.306, 1.63, 11.09], [7.396, 8.879, 13.08], [4.844, 10.534, 14.174], [3.129, 4.35, 14.483], [6.295, 3.156, 11.466], [8.281, 6.196, 11.269]]}, "run_times": ["melt and quench of 2 cells with the learned potential PET-MAD, 64 runs (152 atoms): 2,771 to 5,399 s each on 4 vCPUs (AMD EPYC, Intel Xeon).", "r²SCAN relaxation, 128 runs (152 atoms): 72 to 537 s each on 16 vCPUs (AMD EPYC, Intel Xeon).", "HSE06 single point, 4 runs (152 atoms): 340 to 747 s each on 16 vCPUs (AMD EPYC, Intel Xeon)."]}